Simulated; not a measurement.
{"formula": "Ag3VSe4", "space_group": "P-43m", "property": "phonon spectrum", "method": {"name": "harmonic phonons by finite displacements in r²SCAN+rVV10", "program": "The DFT code for the forces and phonopy 4.13 for the interpolation, with our own scripts for the force constants and sums", "known_error": "In our tests of r²SCAN on insulators without moments, the highest optical frequency at Γ, without any longitudinal shift, was typically 1.3% from the measured one (91 crystals) and the entropy at 298 K 1.2% (62), with nine in ten within about 6 and 4%, but one soft polar mode was 30% too low."}, "notes": ["The force constants are from frozen waves at 4 distinct wavevectors, on a superlattice that is at least 12 Å across.", "The LO–TO splitting is from Born charges and ε∞ found by perturbation theory with r²SCAN.", "The optical frequencies at Γ are without the shift of the longitudinal modes.", "The sums over the modes are given whether or not the crystal survives to each temperature, and leave out anharmonicity and thermal expansion.", "An instability between the calculated wavevectors could be missed, as could a weak one to a uniform strain.", "The Debye temperature is that of a Debye spectrum with the same mean frequency, and can lie far from the usual one, which rests on the sound waves.", "The dispersion's lines are in the reciprocal axes of the conventional cell, and run from Γ up to the wave that doubles the primitive cell. A point with * is interpolated, which is least sure for the lowest branches, and can make a real mode imaginary. At ζ = 0 the longitudinal modes have their shift for that direction.", "The remaining notes are on the crystal's structure and ground state.", "r²SCAN+rVV10 puts Cu's and Ag's filled d levels too high, so such a compound's gap is typically 0.6 to 1.1 eV too narrow, and can close."], "structure": {"cell": {"a": 6.086}, "sites": [["Ag", "3c", 0, 0.5, 0.5], ["V", "1b", 0.5, 0.5, 0.5], ["Se", "4e", 0.2734, 0.2734, 0.2734]], "relaxed_in": "r²SCAN+rVV10", "starting_structure": "a calculated one, made by putting other elements into a structure from the Materials Project or the Crystallography Open Database and relaxing it with the learned potential PET-OMat"}, "values": {"has_imaginary_modes": false, "highest_frequency_cm-1": 318, "optical_frequencies_at_gamma_cm-1": [29, 29, 29, 95, 95, 95, 124, 124, 124, 178, 178, 178, 186, 186, 198, 198, 198, 208, 306, 306, 306], "highest_longitudinal_frequency_at_gamma_cm-1": 310, "frequencies_at_zone_boundary_cm-1": {"X": [11, 11, 35, 35, 36, 57, 88, 95, 95, 123, 123, 129, 175, 175, 180, 181, 184, 193, 200, 200, 215, 308, 308, 309], "M": [13, 30, 35, 35, 57, 57, 70, 94, 102, 125, 128, 128, 172, 177, 177, 185, 185, 186, 201, 203, 217, 312, 312, 314], "R": [19, 19, 19, 59, 59, 59, 69, 69, 115, 129, 129, 129, 175, 175, 175, 188, 188, 188, 199, 199, 217, 318, 318, 318]}, "dispersion_cm-1": {"(ζ, 0, 0)": {"ζ = 0": [0, 0, 0, 29, 29, 29, 95, 95, 97, 124, 124, 125, 178, 178, 178, 186, 186, 198, 198, 198, 208, 306, 306, 310], "ζ = 1/8*": [6, 6, 20, 30, 30, 30, 95, 95, 96, 124, 124, 126, 177, 177, 178, 186, 186, 197, 198, 198, 210, 306, 306, 310], "ζ = 1/4*": [10, 10, 32, 32, 33, 37, 94, 95, 95, 124, 124, 127, 176, 176, 179, 184, 185, 195, 199, 199, 212, 307, 307, 310], "ζ = 3/8*": [11, 11, 34, 34, 35, 51, 90, 95, 95, 123, 123, 128, 175, 175, 179, 182, 185, 193, 200, 200, 214, 308, 308, 309], "ζ = 1/2": [11, 11, 35, 35, 36, 57, 88, 95, 95, 123, 123, 129, 175, 175, 180, 181, 184, 193, 200, 200, 215, 308, 308, 309]}, "(ζ, ζ, 0)": {"ζ = 0": [0, 0, 0, 29, 29, 29, 95, 95, 97, 124, 124, 125, 178, 178, 178, 186, 186, 198, 198, 198, 208, 306, 306, 310], "ζ = 1/8*": [10, 16, 23, 29, 30, 32, 93, 95, 97, 124, 124, 126, 177, 177, 178, 185, 186, 196, 199, 199, 211, 307, 307, 310], "ζ = 1/4*": [18, 25, 31, 34, 37, 43, 87, 95, 99, 124, 125, 127, 174, 177, 177, 184, 184, 192, 201, 201, 214, 308, 309, 310], "ζ = 3/8*": [19, 26, 34, 36, 49, 54, 77, 95, 101, 125, 127, 128, 173, 177, 177, 184, 185, 188, 201, 202, 216, 311, 311, 313], "ζ = 1/2": [13, 30, 35, 35, 57, 57, 70, 94, 102, 125, 128, 128, 172, 177, 177, 185, 185, 186, 201, 203, 217, 312, 312, 314]}, "(ζ, ζ, ζ)": {"ζ = 0": [0, 0, 0, 29, 29, 29, 95, 95, 97, 124, 124, 125, 178, 178, 178, 186, 186, 198, 198, 198, 208, 306, 306, 310], "ζ = 1/8*": [17, 17, 28, 29, 32, 32, 93, 93, 99, 124, 124, 126, 177, 177, 177, 185, 185, 195, 200, 200, 211, 307, 307, 310], "ζ = 1/4*": [26, 26, 27, 40, 40, 47, 87, 87, 104, 125, 125, 128, 175, 175, 176, 185, 185, 190, 201, 201, 215, 311, 311, 312], "ζ = 3/8*": [22, 24, 24, 51, 51, 56, 77, 77, 112, 128, 128, 129, 175, 175, 176, 187, 187, 188, 200, 200, 217, 316, 316, 316], "ζ = 1/2": [19, 19, 19, 59, 59, 59, 69, 69, 115, 129, 129, 129, 175, 175, 175, 188, 188, 188, 199, 199, 217, 318, 318, 318]}}, "density_of_states": {"bin_width_cm-1": 20, "percent_of_modes": [3, 15, 7, 2, 8, 3, 12, 0, 12, 14, 11, 0, 0, 0, 0, 12]}, "mean_frequency_cm-1": 146, "mean_frequency_by_element_cm-1": {"Ag": 93, "V": 265, "Se": 155}, "debye_temperature_of_the_mean_frequency_K": 279, "widest_gap_cm-1": 89, "branch_groups": [{"branches": 6, "range_cm-1": [0, 59], "kinetic_energy_percent": {"Ag": 61, "Se": 36}}, {"branches": 3, "range_cm-1": [69, 115], "kinetic_energy_percent": {"Ag": 71, "Se": 29}}, {"branches": 3, "range_cm-1": [123, 129], "kinetic_energy_percent": {"Ag": 47, "Se": 37, "V": 15}}, {"branches": 9, "range_cm-1": [172, 217], "kinetic_energy_percent": {"Se": 81, "Ag": 19}}, {"branches": 3, "range_cm-1": [306, 318], "kinetic_energy_percent": {"V": 78, "Se": 21}}], "zero_point_energy_meV_per_atom": 27.1, "vibrational_free_energy_meV_per_atom": {"50 K": 25, "100 K": 18, "200 K": -8, "298 K": -46, "600 K": -203, "1000 K": -472}, "vibrational_entropy_J_per_K_mol_atoms": {"50 K": 8.7, "100 K": 18.0, "200 K": 31.9, "298 K": 41.1, "600 K": 58.0, "1000 K": 70.6}, "isochoric_heat_capacity_J_per_K_mol_atoms": {"50 K": 9.9, "100 K": 17.1, "200 K": 22.2, "298 K": 23.6, "600 K": 24.6, "1000 K": 24.8}, "isochoric_specific_heat_at_298_K_J_per_g_K": 0.274, "mean_on_site_force_constant_N_per_m": {"Ag": 78, "V": 234, "Se": 136}, "rms_displacement_along_one_axis_at_298_K_Å": {"Ag": 0.2, "V": 0.126, "Se": 0.164}, "rms_displacement_along_one_axis_at_0_K_Å": {"Ag": 0.054, "V": 0.044, "Se": 0.049}}, "ground_state": {"method": "r²SCAN+rVV10", "program": "dft", "energy_above_hull_meV_per_atom": 66, "magnetic_order": "none"}, "notes_on_the_results": {"notes": ["The zone's boundary is listed only where a wave doubles the cell. The softest mode there has 52% of its kinetic energy on Ag and 43% on Se, and moves the atoms mostly across the wavevector. Ag moves furthest.", "The remaining notes are on the crystal's structure and ground state.", "The crystal's relaxation began in space group Cmm2 with 8 atoms in the primitive cell, and ended within 0.03 Å of the higher symmetry of space group P-43m."]}, "run_times": {"this_property": ["r²SCAN+rVV10 single point (8 atoms, 256 k-points): 18 s on 4 vCPUs (AMD EPYC).", "r²SCAN+rVV10 single point, 15 runs: from 17 s (8 atoms, 256 k-points) to 46 s (16 atoms, 128 k-points) on 16 vCPUs (AMD EPYC), summing to 8.5 min.", "r²SCAN DFPT permittivity and Born charges with their ground state (8 atoms, 96 k-points, further k-points of its own for the field's response): 31 s on 16 vCPUs (AMD EPYC).", "phonopy, phonon spectrum and thermal properties from given force constants (8 atoms): 2 s on 4 vCPUs (AMD EPYC).", "phonopy, phonon density of states from given force constants (8 atoms): 2 s on 4 vCPUs (AMD EPYC).", "phonopy, phonon dispersion from given force constants (8 atoms): 2 s on 4 vCPUs (AMD EPYC).", "Together these used 2.4 vCPU-hours."]}}